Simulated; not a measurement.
{"formula": "C10H6Br2Cl2CuF2N2", "space_group": "P2_1/c", "property": "electric field gradients and quadrupole couplings", "method": {"name": "r²SCAN+rVV10", "program": "dft", "known_error": "In our tests on 74 crystals, none a known magnet or with a U, 83 quadrupole couplings lay typically 10% from the measured ones, but small ones can be far off, and in four salts with nearly degenerate d orbitals Fe's Mössbauer splittings were mostly 1.6 to 3 times too large."}, "notes": ["The gradients are for atoms at rest. Vzz is the tensor's principal value of largest size. A coupling is the size of eQVzz/h, for the isotope's tabulated quadrupole moment Q (Stone, IAEA, INDC(NDS)-0833, 2021). A site's number counts its element's sites in the structure's order.", "The gradients are those of the magnetic state, whose order, uneven filling of the orbitals or slight distortion can give a site a gradient or an asymmetry that the structure's symmetry forbids. Where it makes a site's atoms differ, the largest is given. An NQR line leaves out the hyperfine field of that order, which would split it.", "Our tests had no ²H, and no ¹⁴N in a molecule. Where water or a CH₃, NH₃ or NH₄ group turns, a measured coupling is an average, and can be far smaller.", "The remaining notes are on the crystal's structure and ground state.", "r²SCAN binds monovalent Cu in halides too weakly against divalent Cu and the metal, by 0.3 to 0.5 eV for each Cu atom in our tests against measurement. So it makes the real CuCl, CuBr and CuI unstable, and halides with less Cu too stable.", "Without a U, the gap in r²SCAN+rVV10 of a compound with moments on an open d shell can be several times too narrow.", "r²SCAN+rVV10 can choose the wrong magnetic order, or give one to a crystal that really has none."], "caution": "Some of these results are doubtful; see the notes after them.", "values": {"sites": {"Cu": {"Vzz_1e21_V_per_m2": -4.99, "asymmetry": 0.23, "Vzz_axis": "at 88° to its shortest bond (to N)", "isotope": "63Cu", "quadrupole_coupling_size_MHz": 26.5, "highest_NQR_line_MHz": 13.4}, "C1": {"Vzz_1e21_V_per_m2": -2.2, "asymmetry": 0.65}, "C2": {"Vzz_1e21_V_per_m2": 2.8, "asymmetry": 0.45}, "C3": {"Vzz_1e21_V_per_m2": 3.24, "asymmetry": 0.12}, "C4": {"Vzz_1e21_V_per_m2": -2.56, "asymmetry": 0.73}, "C5": {"Vzz_1e21_V_per_m2": -4.13, "asymmetry": 0.83}, "N": {"Vzz_1e21_V_per_m2": -5.55, "asymmetry": 0.17, "isotope": "14N", "quadrupole_coupling_size_MHz": 2.74, "highest_NQR_line_MHz": 2.18}, "H1": {"Vzz_1e21_V_per_m2": 2.66, "asymmetry": 0.06, "isotope": "2H", "quadrupole_coupling_size_MHz": 0.184, "highest_NQR_line_MHz": 0.141}, "H2": {"Vzz_1e21_V_per_m2": 2.83, "asymmetry": 0.05, "isotope": "2H", "quadrupole_coupling_size_MHz": 0.196, "highest_NQR_line_MHz": 0.149}, "H3": {"Vzz_1e21_V_per_m2": 2.65, "asymmetry": 0.09, "isotope": "2H", "quadrupole_coupling_size_MHz": 0.183, "highest_NQR_line_MHz": 0.142}, "Br": {"Vzz_1e21_V_per_m2": 77.1, "asymmetry": 0.08, "isotope": "79Br", "quadrupole_coupling_size_MHz": 576, "highest_NQR_line_MHz": 288}, "Cl": {"Vzz_1e21_V_per_m2": 13.9, "asymmetry": 0.29, "isotope": "35Cl", "quadrupole_coupling_size_MHz": 27.5, "highest_NQR_line_MHz": 14.0}, "F": {"Vzz_1e21_V_per_m2": 28.0, "asymmetry": 0.17}}}, "structure": {"cell": {"a": 5.886, "b": 11.82, "c": 9.817, "beta": 104.26}, "sites": [["Cu", "2a", 0, 0, 0], ["C", "4e", -0.0021, 0.2285, 0.0956], ["C", "4e", 0.0502, 0.1573, 0.6141], ["C", "4e", 0.2205, 0.1132, 0.5533], ["C", "4e", 0.2617, 0.2014, 0.9597], ["C", "4e", 0.3269, 0.1863, 0.4781], ["N", "4e", 0.0962, 0.1606, 0.0184], ["H", "4e", 0.0395, 0.6055, 0.8242], ["H", "4e", 0.274, 0.0255, 0.5664], ["H", "4e", 0.3477, 0.1436, 0.9025], ["Br", "4e", 0.2153, 0.6586, 0.3151], ["Cl", "4e", 0.3129, 0.5413, 0.6797], ["F", "4e", 0.5015, 0.15, 0.4243]], "relaxed_in": "r²SCAN+rVV10", "starting_structure": "a measured one from the Crystallography Open Database"}, "ground_state": {"method": "r²SCAN+rVV10", "program": "dft", "energy_above_hull_meV_per_atom": 288, "magnetic_order": "ferromagnetic", "kind_of_order_is_decided_in_this_method": false}, "notes_on_the_results": {"notes": ["By Löwdin's projections, Cu's d orbitals hold 9.39 electrons, and dxy + dx²−y² − (dxz + dyz)/2 − dz² is −0.51, with z along the axis of Vzz. These counts move charge from anions to cations, so they compare only between sites with like neighbours, and to about 0.03 electron. A positive imbalance makes Vzz more positive, but uneven p orbitals, which aren't counted, often outweigh it.", "Where the asymmetry is near 1, Vzz's sign and axis say little.", "The remaining notes are on the crystal's structure and ground state.", "Its cell's c ends 6% shorter than in the measured structure from which it began. The calculation leaves out thermal and zero-point expansion.", "The magnetic order is undecided, since the lowest states are too close to rank with confidence."]}, "run_times": {"this_property": ["r²SCAN+rVV10 single point with electric field gradients (50 atoms, 96 k-points, spin-polarised): 65 s on 16 vCPUs (AMD EPYC).", "r²SCAN+rVV10 single point (50 atoms, 96 k-points, spin-polarised): 3.0 min on 16 vCPUs (Intel Xeon).", "Together these used 65 vCPU-minutes."]}}